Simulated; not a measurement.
{"formula": "YCrO4", "space_group": "P2_1/c", "property": "band gap", "method": {"name": "HSE06, without phonons or spin–orbit coupling", "program": "dft", "known_error": "In our tests on 44 magnetic insulators of 3d metals, HSE06 missed the measured gap, mostly an edge of absorption, by 0.7 eV on average, and was usually too wide."}, "notes": ["The least direct gap is taken within one spin.", "HSE06's band edges were sought on its k-mesh, at points where the ground state's bands lie at or near their edges, and where its own levels pointed to a narrower gap. So a place that symmetry doesn't fix is usually taken from those bands, and is only rough.", "HSE06 can hold up moments and open a false gap in a compound that is really a metal, as many with one d electron or a mixed valence are.", "Coordinates of k are in the reciprocal axes of the conventional cell.", "The remaining notes are on the crystal's structure and ground state.", "r²SCAN+U can choose the wrong magnetic order, or give one to a crystal that really has none."], "values": {"band_gap_eV": 2.24, "gap_type": "indirect", "valence_top_at": "near k = (0.5, 0.39, −0.17)", "conduction_bottom_at": "near k = (0.09, 0.46, 0.05)", "least_direct_gap_eV": 2.29, "least_direct_gap_at": "near k = (0.5, 0.4, 0)", "sizes_of_the_largest_moments_within_atomic_spheres_μB": {"Cr": 0.78}}, "structure": {"cell": {"a": 6.537, "b": 6.941, "c": 7.992, "beta": 125.89}, "sites": [["Y", "4e", 0.1909, 0.1484, 0.2778], ["Cr", "4e", 0.3117, 0.6616, 0.1992], ["O", "4e", 0.1153, 0.6489, 0.6], ["O", "4e", 0.1622, 0.0071, 0.748], ["O", "4e", 0.356, 0.6068, 0.0163], ["O", "4e", 0.3804, 0.2071, 0.1071]], "relaxed_in": "r²SCAN+U (U = 1 eV on Cr)", "starting_structure": "a guess, made by putting other elements into another crystal's structure, and relaxing or resizing it with learned potentials"}, "ground_state": {"method": "r²SCAN+U", "program": "dft", "energy_above_hull_meV_per_atom": 59, "band_gap_eV": 0.53, "magnetic_order": "ferromagnetic"}, "notes_on_the_results": {"notes": ["Both edges belong to the majority spin.", "The remaining notes are on the crystal's structure and ground state.", "The crystal lies 59 meV per atom above another structure of this formula, a measured one (COD 1008143) in space group I4_1/amd."]}, "run_times": {"this_property": ["HSE06 single point with band energies (24 atoms, 24 k-points, bands at 7 k-points, spin-polarised): 90 s on 16 vCPUs (Intel Xeon)."]}}